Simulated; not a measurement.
{"formula": "K4PaPu3Te8", "space_group": "R-3m", "property": "plasma frequency and Fermi velocity", "method": {"name": "r²SCAN+rVV10", "program": "The DFT code and BoltzTraP2 26.3.1", "known_error": "In our tests on 28 metals, its plasma frequencies missed the measured ones by 13% in the median and were mostly too high, most of all in the magnets Fe and FeSn, at 1.7 and 2.6 times the measured."}, "notes": ["BoltzTraP2 interpolated the bands from 111 irreducible k-points. The sums over the Fermi surface are at 300 K, without spin–orbit coupling. The plasma frequency is Drude's, unscreened. All electrons are taken to have one mean free path λ, which isn't calculated. Correlations that make electrons heavier are left out.", "In reality an actinide's 5f bands are much changed by spin–orbit coupling and by correlation, which are left out, so these figures are only a rough guide wherever those bands reach the Fermi level.", "These are the figures of the magnetic order that is given, and can change much with that order.", "The remaining notes are on the crystal's structure and ground state.", "Few compounds of Pa have been made, so a missing competing phase is likelier than usual.", "A partly filled 5f shell has several states in r²SCAN, and a calculation can end in one that is up to 0.1 eV per atom above the lowest, with another gap and another ranking of the magnetic orders. In our tests, r²SCAN's volumes for metals with moments on uranium, plutonium or americium ran from 6% too small to 15% too large.", "r²SCAN+rVV10 can give a metal moments that are too large, or that the real one lacks, and can choose the wrong order."], "caution": "Some of these results are doubtful; see the notes after them.", "values": {"plasma_frequency_eV": 0.24, "rms_fermi_velocity_1e5_m_per_s": 0.29, "resistivity_times_mean_free_path_1e-16_ohm_m2": 328, "lowest_plasma_frequency_eV": 0.08, "highest_plasma_frequency_eV": 0.29, "resistivity_times_mean_free_path_along_best_axis_1e-16_ohm_m2": 233, "resistivity_times_mean_free_path_along_worst_axis_1e-16_ohm_m2": null, "spin_polarisation_of_current_percent": 100}, "structure": {"cell": {"a": 9.174, "c": 24.176}, "sites": [["K", "3a", 0, 0, 0], ["K", "9e", 0.5, 0, 0], ["Pa", "3b", 0, 0, 0.5], ["Pu", "9d", 0.5, 0, 0.5], ["Te", "6c", 0, 0, 0.239], ["Te", "18h", 0.1629, 0.8371, 0.5716]], "relaxed_in": "r²SCAN+rVV10", "starting_structure": "a calculated one from the Alexandria database"}, "ground_state": {"method": "r²SCAN+rVV10", "program": "dft", "energy_above_hull_meV_per_atom": 0, "magnetic_order": "ferromagnetic", "kind_of_order_is_decided_in_this_method": false}, "notes_on_the_results": {"notes": ["The plasma frequency is 0.29 eV in the ab plane and 0.08 along c, with a root mean square of 0.24.", "The resistivity times λ is 233 × 10⁻¹⁶ Ω m² in the ab plane and 1800 along c, with a harmonic mean of 328. A product of over 999 isn't given as a value, since it is only rough, and the k-mesh's noise can make it far too low.", "The mean plasma frequency is 0.24 eV for the majority spin and 0.00 eV for the minority spin, which add in squares. In these sums the two spins have 0.96 and 0.00 states per eV and atom. With one relaxation time, the current's spin polarisation is 100%, in favour of the majority spin.", "A plasma frequency under 0.2 eV may be mostly the k-mesh's noise.", "The remaining notes are on the crystal's structure and ground state.", "The ground state's moments on protactinium and plutonium are the spins alone, without the orbital moments that spin–orbit coupling brings. The real moments on protactinium and plutonium, and their order, may be quite different, and in many such metals they vanish.", "The magnetic order is undecided, since the states that were compared may fill their orbitals differently.", "The ground state's Fermi level lies less than 0.1 eV above a gap of about 0.5 eV, with 1 electron between them for every 16 atoms. DFT can miss strong correlation in the 5f bands of protactinium and plutonium, so the real states at the Fermi level may be quite different."]}, "run_times": {"this_property": ["r²SCAN+rVV10 single point with band energies, 5 runs (16 atoms, 432 k-points, spin-polarised): from 6.3 min (bands at 111 k-points) to 7.2 min (bands at 320 k-points) on 32 vCPUs (AMD EPYC), summing to 33 min.", "BoltzTraP2, band interpolation and Boltzmann transport, 3 runs (16 atoms, 9 bands): from 3 s (19 irreducible k-points) to 3 s (111 irreducible k-points) on 4 vCPUs (AMD EPYC), summing to 9 s.", "Together these used 18 vCPU-hours."]}}